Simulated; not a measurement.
{"formula": "AgCrTe2", "space_group": "R3m", "property": "magnetocrystalline anisotropy and orbital moments", "method": {"name": "r²SCAN with spin–orbit coupling, in the projected form, by second variation", "program": "dft", "known_error": "On insulators with first-row d³ or high-spin d⁵ ions in our tests, it missed the measured anisotropy by up to 0.35 meV per magnetic atom. On eight of those in the DFT code, second variation missed by up to 0.13 meV, which was half of that crystal's measured value, and gave the wrong sign for one with a tiny anisotropy. r²SCAN has no unique form for spins that can tilt. On 60 random magnets with small cells, in the DFT code but with older PAW data and coarser k-meshes, the spin–orbit part in its multicollinear form, which we trust less, differed from the projected form's by a median of 21%, and had the other sign for 6. In the projected form, second variation came within 10% of self-consistent runs for 56 of the 58 of those that had both."}, "notes": ["The anisotropy is for 0 K, and includes the dipolar energy. We haven't tested the orbital moments against measurements.", "An element's sites are numbered as they come in the structure.", "The remaining notes are on the crystal's structure and ground state.", "r²SCAN+rVV10 can choose the wrong magnetic order, or give one to a crystal that really has none."], "caution": "Some of these results are doubtful; see the notes after them.", "structure": {"cell": {"a": 4.056, "c": 21.766}, "sites": [["Ag", "3a", 0, 0, 0], ["Cr", "3a", 0, 0, 0.1455], ["Te", "3a", 0, 0, 0.4092], ["Te", "3a", 0, 0, 0.877]], "relaxed_in": "r²SCAN+rVV10", "starting_structure": "a calculated one from the Materials Project"}, "values": {"anisotropy_constant_MJ_per_m3": 0.13, "anisotropy_energy_meV_per_magnetic_atom": 0.084, "easy_axis": "c", "direction_is_clear_of_the_known_error": false, "orbital_moments_μB": {"spins along c": {"Cr": 0.03, "Te1": 0.015, "Te2": 0.026}, "spins along a": {"Cr": 0.014, "Te1": 0.012, "Te2": 0.015}}}, "ground_state": {"method": "r²SCAN+rVV10", "program": "dft", "energy_above_hull_meV_per_atom": 39, "magnetic_order": "antiferromagnetic"}, "notes_on_the_results": {"notes": ["In the calculated order, spins are parallel out to 7.02 Å, and opposed in all of the Cr–Cr pairs at 7.62 Å and in none at 8.11 Å. The real crystal's pattern can be another.", "Spin–orbit coupling is added to the collinear state by second variation. In r²SCAN the spin moments within atomic spheres are Cr ±3.17, Te1 ±0.10, Te2 ±0.14 μB. Without spin–orbit coupling, and on a rough k-mesh, the gap is about 0.3 eV.", "The easy axis comes out as c. Spins at right angles to it, along a, cost 0.084 meV per magnetic atom more, so K = 0.130 MJ/m³, to within about 0.011 from the k-points and their smearing. In our tests on insulators semilocal functionals have missed by as much as this K, so which direction is easiest is in some doubt.", "In meV per magnetic atom, the energy along a less that along c is made of +0.152 from spin–orbit coupling in second variation and −0.068 from the dipolar fields between the atoms (without a sample's shape). Half the change in each element's spin–orbit energy is Ag −0.031, Cr −0.074, Te +0.339. That splits what two elements cause together equally between them, and would add up to the first part if second order were exact. Here the shares add up to +0.235, which is far from it, so they are at best a rough guide to which element causes the anisotropy.", "Orbital moments are means over a site's atoms, projected on orthogonalised (Löwdin) atomic orbitals, in second variation, and positive where parallel to the atom's spin.", "The dipolar part is summed over the spin density of the run without spin–orbit coupling. It leaves out each atom's field on itself, taking an atom to be all the points that lie nearest to it.", "In its projected form, r²SCAN sees the spin density only along the direction that is being tested, so a tilt of the spins away from that direction has no exchange field.", "By the DFT code's own check, second variation's spin–orbit part may be off even in sign, through terms of higher order in the coupling or too coarse a k-mesh.", "The finest k-mesh has 800 points, with a smearing of 0.05 eV. The directions are compared by their free energies at that smearing. The PAW data and the cutoff, of 528 eV, are the defaults of the DFT code.", "The remaining notes are on the crystal's structure and ground state.", "Calculated moments can open a gap as narrow as this crystal's in one that is really a metal, as r²SCAN's do in TaSe₂, though a real gap may also be wider."]}, "run_times": {"this_property": ["r²SCAN single point (8 atoms, 100 k-points, spin-polarised): 12 s on 4 vCPUs (Intel Xeon).", "NumPy and SciPy, dipolar sum over the spin density: 3 s on 4 vCPUs (Intel Xeon).", "r²SCAN single point with force-theorem magnetic anisotropy, continued from the converged state, 2 runs (8 atoms, 100 k-points, spin-polarised): 37 s and 1.9 min (800-point k-mesh for the non-self-consistent bands) on 4 vCPUs (Intel Xeon).", "Together these used 11 vCPU-minutes."]}}